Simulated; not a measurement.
{"formula": "Zr6RhGa2", "space_group": "P-62m", "property": "electric field gradients and quadrupole couplings", "method": {"name": "r²SCAN", "program": "dft", "known_error": "In our tests on 74 crystals, 83 quadrupole couplings of various elements lay typically 10% from the measured ones, and within 25% four times in five, though small ones can be far off."}, "notes": ["The gradients are for atoms at rest. Vzz is the tensor's principal value of largest size. A coupling is the size of eQVzz/h, for the isotope's tabulated quadrupole moment Q (Stone, IAEA, INDC(NDS)-0833, 2021). A site's number counts its element's sites in the structure's order."], "caution": "Some of these results are doubtful; see the notes after them.", "structure": {"cell": {"a": 7.906, "c": 3.383}, "sites": [["Zr", "3f", 0.4056, 0, 0], ["Zr", "3g", 0.7402, 0, 0.5], ["Rh", "1a", 0, 0, 0], ["Ga", "2d", "1/3", "2/3", 0.5]], "relaxed_in": "r²SCAN", "starting_structure": "a calculated one from the Alexandria database"}, "values": {"sites": {"Zr1": {"Vzz_1e21_V_per_m2": -8.41, "asymmetry": 0.1, "isotope": "91Zr", "quadrupole_coupling_size_MHz": 35.8, "highest_NQR_line_MHz": 10.7}, "Zr2": {"Vzz_1e21_V_per_m2": 2.36, "asymmetry": 0.31, "isotope": "91Zr", "quadrupole_coupling_size_MHz": 10.0, "highest_NQR_line_MHz": 2.96}, "Rh": {"Vzz_1e21_V_per_m2": 18.3, "asymmetry": 0.0}, "Ga": {"Vzz_1e21_V_per_m2": 9.91, "asymmetry": 0.0, "Vzz_axis": "along c", "isotope": "69Ga", "quadrupole_coupling_size_MHz": 41.0, "highest_NQR_line_MHz": 20.5}}}, "ground_state": {"method": "r²SCAN", "program": "dft", "energy_above_hull_meV_per_atom": 12, "magnetic_order": "none"}, "notes_on_the_results": {"notes": ["By Löwdin's projections, Ga's p orbital along the axis of Vzz holds 0.72 electrons, and the two across it 0.96 each on average. These counts move charge from anions to cations, so they compare only between sites with like neighbours, and to about 0.03 electron. In our tests such counts followed large changes of a gradient, but not always those of about 10%.", "At Zr1, Zr2 and Rh, a coarser mesh of k-points may change the gradient by up to a quarter, or by 0.04 × 10²¹ V/m² where it is small."]}, "run_times": {"this_property": ["r²SCAN single point with electric field gradients (9 atoms, 2,904 k-points): 19 s on 16 vCPUs (AMD EPYC).", "r²SCAN single point with electric field gradients (9 atoms, 1,216 k-points): 35 s on 4 vCPUs (AMD EPYC).", "r²SCAN single point (9 atoms, 735 k-points): 32 s on 4 vCPUs (AMD EPYC).", "Together these used 9.5 vCPU-minutes."]}}